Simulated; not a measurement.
{"formula": "Y3BiO6", "space_group": "R-3", "property": "electric field gradients and quadrupole couplings", "method": {"name": "r²SCAN", "program": "dft", "known_error": "In our tests on 74 crystals, 83 quadrupole couplings of various elements lay typically 10% from the measured ones, and within 25% four times in five, though small ones can be far off."}, "notes": ["The gradients are for atoms at rest. Vzz is the tensor's principal value of largest size. A coupling is the size of eQVzz/h, for the isotope's tabulated quadrupole moment Q (Stone, IAEA, INDC(NDS)-0833, 2021, and for Bi arXiv:2503.19488). A site's number counts its element's sites in the structure's order. The gradients are calculated with harder PAW data than usual, which can change the gradients at elements other than Bi by about a tenth.", "Spin–orbit coupling is left out, which can move the gradients at and beside Bi. In our tests it moved some heavy elements' by next to nothing, and Bi's in Bi₂Se₃ by over half.", "The remaining notes are on the crystal's structure and ground state.", "With spin–orbit coupling a gap in r²SCAN is usually too narrow, so it needn't be nearer the real one than the gap without."], "values": {"sites": {"Y": {"Vzz_1e21_V_per_m2": -7.58, "asymmetry": 0.73}, "Bi1": {"Vzz_1e21_V_per_m2": -10.3, "asymmetry": 0.0, "Vzz_axis": "along c", "isotope": "209Bi", "quadrupole_coupling_size_MHz": 105, "highest_NQR_line_MHz": 17.5}, "Bi2": {"Vzz_1e21_V_per_m2": 9.57, "asymmetry": 0.0, "Vzz_axis": "along c", "isotope": "209Bi", "quadrupole_coupling_size_MHz": 97.6, "highest_NQR_line_MHz": 16.3}, "O1": {"Vzz_1e21_V_per_m2": 2.46, "asymmetry": 0.27, "isotope": "17O", "quadrupole_coupling_size_MHz": 1.52, "highest_NQR_line_MHz": 0.45}, "O2": {"Vzz_1e21_V_per_m2": 2.14, "asymmetry": 0.55, "isotope": "17O", "quadrupole_coupling_size_MHz": 1.32, "highest_NQR_line_MHz": 0.378}}}, "structure": {"cell": {"a": 9.685, "c": 11.482}, "sites": [["Y", "18f", 0.0384, 0.2647, 0.2102], ["Bi", "3a", 0, 0, 0], ["Bi", "3b", 0, 0, 0.5], ["O", "18f", 0.023, 0.2253, 0.4017], ["O", "18f", 0.028, 0.1892, 0.8623]], "relaxed_in": "r²SCAN", "starting_structure": "a calculated one from the Alexandria database"}, "ground_state": {"method": "r²SCAN", "program": "dft", "energy_above_hull_meV_per_atom": 90, "magnetic_order": "none"}, "notes_on_the_results": {"notes": ["By Löwdin's projections, Bi1's p orbital along the axis of Vzz holds 0.55 electrons, and the two across it 0.55 each on average; Bi2's p orbital along the axis of Vzz holds 0.54 electrons, and the two across it 0.55 each on average. These counts move charge from anions to cations, so they compare only between sites with like neighbours, and to about 0.03 electron. In our tests an imbalance of under 0.2 electron followed the gradient poorly.", "The remaining notes are on the crystal's structure and ground state.", "Without spin–orbit coupling, a wide gap in r²SCAN of an oxide of Bi is typically within about 10% of the measured edge of absorption."]}, "run_times": {"this_property": ["r²SCAN single point with electric field gradients (20 atoms, 128 k-points, 800 eV cutoff): 13 s on 16 vCPUs (AMD EPYC).", "r²SCAN single point (20 atoms, 128 k-points): 7 s on 16 vCPUs (AMD EPYC).", "Together these used 5.3 vCPU-minutes."]}}